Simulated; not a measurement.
{"formula": "Ti3Pd12Zn", "space_group": "P4/mmm", "property": "relaxed structure and formation energy", "method": {"name": "r²SCAN", "program": "dft", "known_error": "On alloys and other crystals with few anions or none in our tests, it missed measured formation enthalpies by 0.05 eV per atom and volumes by 1.5% on average. Its competing phases and elements may have used any of our builds. Put on one zero, their energies agreed within 0.13 meV per atom in nine of ten, but about one magnetic run in fifty ended in another state."}, "notes": ["A learned potential took the relaxation's first steps, and DFT finished it. No distortion of lower symmetry was looked for, except any that an order of spins or orbitals brings, so the crystal may be unstable against one.", "The hull is built from a list of measured and predicted phases of these elements, in the same method. Most of those were relaxed by a learned potential and then loosely by DFT, which in a few left the potential's cell as it was.", "In our tests the cohesive energies of 22 transition metals missed by 0.4 eV per atom on average, and a compound carries its elements' errors in proportion.", "The states at the Fermi level are averaged over about 0.1 eV.", "A label such as Ti1 counts that element's sites, in the structure's order.", "The formation energy is relative to ω-Ti (lower in r²SCAN than its usual form), fcc Pd (ferromagnetic in r²SCAN, unlike the real metal; the moments lower that metal by about 10 meV per Pd atom) and hcp Zn.", "Our list of phases has no other structure of this formula, so none was compared."], "structure": {"cell": {"a": 3.894, "c": 15.534}, "sites": [["Ti", "1a", 0, 0, 0], ["Ti", "2g", 0, 0, 0.2563], ["Pd", "1c", 0.5, 0.5, 0], ["Pd", "1d", 0.5, 0.5, 0.5], ["Pd", "2h", 0.5, 0.5, 0.2486], ["Pd", "4i", 0, 0.5, 0.124], ["Pd", "4i", 0, 0.5, 0.3729], ["Zn", "1b", 0, 0, 0.5]], "relaxed_in": "r²SCAN", "before_relaxation": {"source": "a calculated one from the Alexandria database", "space_group": "P4/mmm", "cell": {"a": 3.928, "c": 15.655}, "sites": [["Ti", "1a", 0, 0, 0], ["Ti", "2g", 0, 0, 0.2558], ["Pd", "1c", 0.5, 0.5, 0], ["Pd", "1d", 0.5, 0.5, 0.5], ["Pd", "2h", 0.5, 0.5, 0.2484], ["Pd", "4i", 0, 0.5, 0.124], ["Pd", "4i", 0, 0.5, 0.3727], ["Zn", "1b", 0, 0, 0.5]]}}, "values": {"formation_energy_eV_per_atom": -0.6, "energy_above_hull_meV_per_atom": 0, "cohesive_energy_eV_per_atom": 4.65, "band_gap_eV": 0.0, "states_at_fermi_level_per_eV_per_atom": 0.44, "unenhanced_sommerfeld_coefficient_mJ_per_K2_per_mol_of_atoms": 1.04, "density_g_per_cm3": 10.48, "volume_Å3_per_atom": 14.72, "magnetic_order": "none", "dimensions_of_bonding": 3, "is_polar": false, "nearest_neighbours_Å": {"Ti–Pd": 2.66, "Pd–Pd": 2.74, "Pd–Zn": 2.75}, "neighbours": {"Ti1 and Ti2": "12 Pd at 2.66 to 2.83 Å [cuboctahedron]", "Pd1 and Pd3": "8 Pd at 2.74 Å and 4 Ti at 2.75 to 2.76 Å [cuboctahedron]", "Pd2": "4 Zn at 2.75 Å and 8 Pd at 2.77 Å [cuboctahedron]", "Pd4": "4 Ti (2 at 2.74 and 2 at 2.83 Å) and 8 Pd (4 at 2.74 and 4 at 2.75 Å) [cuboctahedron]", "Pd5": "2 Ti at 2.66 Å, 8 Pd (2 at 2.74, 4 at 2.75 and 2 at 2.77 Å) and 2 Zn at 2.77 Å [cuboctahedron]", "Zn": "12 Pd (4 at 2.75 and 8 at 2.77 Å) [cuboctahedron]"}, "shortest_distances_of_other_pairs_Å": {"Ti–Zn": 3.79, "Ti–Ti": 3.89, "Zn–Zn": 3.89}, "lowest_mixture_of_other_formulas": [{"formula": "Ti2Pd9Zn", "space_group": "P4/mmm", "share_of_atoms": 0.75, "formation_energy_eV_per_atom": -0.574, "structure_is_from": "Alexandria"}, {"formula": "TiPd3", "space_group": "P6_3/mmc", "share_of_atoms": 0.25, "formation_energy_eV_per_atom": -0.658, "structure_is_from": "the Materials Project"}], "energy_above_that_mixture_meV_per_atom": -5}, "notes_on_the_results": {"notes": ["The relaxed crystal is itself among the listed phases, one from Alexandria.", "No lower state came from starting with parallel or opposed spins."]}, "run_times": {"relaxation_and_ground_state": ["The learned potential PET-MAD, first guess at the structure, which DFT may not use (16 atoms): 11 s on 4 vCPUs (AMD EPYC).", "r²SCAN single point, 5 runs (16 atoms): from 18 s (196 k-points, light settings) to 22 s (256 k-points, light settings) on 4 vCPUs (Intel Xeon), summing to 1.7 min.", "r²SCAN single point, 9 runs: from 7 s (16 atoms, 243 k-points, spin-polarised, light settings) to 25 s (32 atoms, 128 k-points, spin-polarised, light settings) on 16 vCPUs, summing to 2.0 min.", "r²SCAN relaxation (16 atoms, 196 k-points, 5 steps): 11 s on 16 vCPUs (AMD EPYC).", "r²SCAN single point with band energies (16 atoms, 196 k-points, bands at 111 k-points): 18 s on 16 vCPUs (Intel Xeon).", "Together these used 48 vCPU-minutes."]}}